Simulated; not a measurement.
{"formula": "KTlAgI3", "space_group": "P2_1/m", "property": "orbital make-up of the electronic states", "method": {"name": "r²SCAN+rVV10, with Löwdin's projections of the states", "program": "our DFT code", "known_error": "In our tests on 61 crystals, our DFT code and VASP agreed within 0.05 eV on a centre and 1 point on a share nine times in ten, but another choice of orbitals often changes a share by 10 to 60% of itself, and typically moves a centre by 0.1 eV, or by 0.3 for an early metal's d and 0.7 for a metal's p."}, "notes": ["Our DFT code projects the states on free atoms' orbitals, made orthogonal by Löwdin's method, and our own script averages over energy, so counts and shares are approximate.", "A shell's centre is the mean energy of the middle 80% of its filled states, over all its element's atoms, and its marks are the means around their 10% and 90% points. Its count includes its share of the bonds, so a formally empty shell has one too.", "Energies are from the valence-band top, and states are counted down to −12 eV, or −17 for K 3p, Tl 6s, Tl 6p and I 5p. A shell may have gaps between its marks, so its centre is a mean and needn't be a level. Weight in a distant band can pull a mark far out, and the centre too.", "The shares of the highest filled and the lowest empty state are means over any states that are degenerate with them. Those within 0.3 eV can differ, since a flatter band nearby can outweigh that state.", "These states are calculated without spin–orbit coupling, which would split I 5p and Tl 6p.", "The remaining notes are on the crystal's structure and ground state.", "r²SCAN+rVV10 puts Cu's and Ag's filled d levels too high, so such a compound's gap is typically 1 to 2 eV too narrow, and can close.", "With spin–orbit coupling a gap in r²SCAN+rVV10 is usually too narrow, so it needn't be nearer the real one than the gap without."], "caution": "Some of these results are doubtful; see the notes after them.", "values": {"filled_shells": {"K 3p": {"electrons_per_atom": 6.0, "centre_eV": -12.69, "lower_mark_eV": -12.8, "upper_mark_eV": -12.5}, "Tl 6s": {"electrons_per_atom": 2.0, "centre_eV": -3.79, "lower_mark_eV": -4.7, "upper_mark_eV": -0.3}, "Tl 6p": {"electrons_per_atom": 0.9, "centre_eV": null, "lower_mark_eV": null, "upper_mark_eV": -0.8}, "Ag 4d": {"electrons_per_atom": 9.9, "centre_eV": -2.89, "lower_mark_eV": -3.8, "upper_mark_eV": -1.1}, "I 5p": {"electrons_per_atom": 5.5, "centre_eV": -1.27, "lower_mark_eV": -3.4, "upper_mark_eV": -0.3}}, "shares_within_0.3_eV_of_the_valence_band_top_percent": {"I 5p": 77, "Tl 6s": 11, "Ag 4d": 9, "Tl 6p": 1, "the rest": 2}, "shares_within_0.3_eV_of_the_conduction_band_bottom_percent": {"Tl 6p": 26, "I 5p": 24, "Tl 6s": 1, "Ag 4d": 1, "the rest": 49}, "shares_of_the_highest_filled_state_percent": {"I 5p": 72, "Tl 6s": 17, "Ag 4d": 9, "Tl 6p": 1, "the rest": 1}, "shares_of_the_lowest_empty_state_percent": {"Tl 6p": 30, "I 5p": 22, "Ag 4d": 1, "Tl 6s": 1, "the rest": 47}}, "structure": {"cell": {"a": 10.193, "b": 4.61, "c": 10.294, "beta": 101.47}, "sites": [["K", "2e", 0.157, 0.25, 0.1542], ["Tl", "2e", 0.6783, 0.25, 0.2138], ["Ag", "2e", 0.5711, 0.25, 0.5803], ["I", "2e", 0.0832, 0.25, 0.8152], ["I", "2e", 0.2852, 0.25, 0.4919], ["I", "2e", 0.5944, 0.25, 0.862]], "relaxed_in": "r²SCAN+rVV10", "starting_structure": "a calculated one from the Alexandria database"}, "ground_state": {"method": "r²SCAN+rVV10", "program": "our DFT code", "energy_above_hull_meV_per_atom": 33, "magnetic_order": "none"}, "notes_on_the_results": {"notes": ["Part of Tl 6p lies far down, among the s bands, which pull its lower mark down to −11.5 eV, and can pull its centre too, which comes out at −3.16 eV, so neither is given as a value.", "The highest energy at which K 3p holds most of the states is −12.62 eV, and the next band begins 0.35 eV above that.", "The rest of the states lies in shells that aren't named, such as most elements' outer s, or in no orbital, as between the atoms. At the conduction-band bottom it is so large that the named shells are a poor description. Most metals' empty p shells aren't projected on, so their neighbours' counts and shares take in part of that weight."]}, "run_times": {"this_property": ["Our DFT code, r²SCAN+rVV10 single point with density of states (12 atoms, 54 k-points, 432-point k-mesh for the density of states): 79 s on 16 vCPUs (Intel Xeon)."]}}